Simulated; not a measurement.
{"formula": "Ba2PdGe6", "space_group": "P-3m1", "property": "Bader charges", "method": {"name": "r²SCAN, with Bader's analysis of the density", "program": "our DFT code", "known_error": "In our tests on over 100 crystals, our DFT code's and VASP's mean charges of an element differed by 0.01 e in the median, and by about 0.3 e at most, in perchlorates, where our DFT code's match a calculation with all the electrons."}, "notes": ["A Bader charge is not an oxidation state: in a salt it's usually smaller, and in an alloy it also counts how the atoms share the space.", "Our own script averages the atoms' charges, and gives any maximum of the density on a bond between two like atoms of a non-metal or metalloid to those atoms.", "Electrons between the atoms, as in an electride, count as an atom's unless the density has a maximum there."], "structure": {"cell": {"a": 6.71, "c": 5.606}, "sites": [["Ba", "2d", "1/3", "2/3", 0.1705], ["Pd", "1a", 0, 0, 0], ["Ge", "6i", 0.1512, 0.8488, 0.6671]], "relaxed_in": "r²SCAN", "starting_structure": "a calculated one from the Alexandria database"}, "values": {"mean_charges_e": {"Ba": 1.29, "Pd": -0.62, "Ge": -0.33}, "mean_basin_volumes_Å3": {"Ba": 27.1, "Pd": 20.5, "Ge": 24.0}}, "ground_state": {"method": "r²SCAN", "program": "our DFT code", "energy_above_hull_meV_per_atom": 69, "magnetic_order": "none"}, "run_times": {"this_property": ["Our DFT code, r²SCAN single point with Bader charges (9 atoms, 486 k-points): 30 s on 4 vCPUs (Intel Xeon)."]}}